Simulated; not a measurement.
{"formula": "HfIrSn", "space_group": "P-62m", "property": "electric field gradients and quadrupole couplings", "method": {"name": "r²SCAN", "program": "dft", "known_error": "These runs use's own PAW data, which differ from the ground state's."}, "notes": ["The gradients are for atoms at rest. Vzz is the tensor's principal value of largest size. A coupling is the size of eQVzz/h, for the isotope's tabulated quadrupole moment Q (Stone, IAEA, INDC(NDS)-0833, 2021). A site's number counts its element's sites in the structure's order.", "Spin–orbit coupling is left out, which can move the gradients at and beside Hf, Ir and Sn. In our tests it moved some heavy elements' by next to nothing, and Bi's in Bi₂Se₃ by over half.", "The remaining notes are on the crystal's structure and ground state.", "A real form can lie above another if it is made at high pressure or temperature. DFT can also misrank two forms, as r²SCAN puts rutile above anatase, and hcp Co above bcc."], "caution": "Some of these results are doubtful; see the notes after them.", "values": {"sites": {"Hf": {"Vzz_1e21_V_per_m2": -9.61, "asymmetry": 0.77, "isotope": "177Hf", "quadrupole_coupling_size_MHz": 783, "highest_NQR_line_MHz": 157}, "Ir1": {"Vzz_1e21_V_per_m2": 12.2, "asymmetry": 0.0, "Vzz_axis": "along c", "isotope": "191Ir", "quadrupole_coupling_size_MHz": 242, "highest_NQR_line_MHz": 121}, "Ir2": {"Vzz_1e21_V_per_m2": 30.5, "asymmetry": 0.0, "Vzz_axis": "along c", "isotope": "191Ir", "quadrupole_coupling_size_MHz": 602, "highest_NQR_line_MHz": 301}, "Sn": {"Vzz_1e21_V_per_m2": -3.41, "asymmetry": 0.26}}}, "structure": {"cell": {"a": 7.302, "c": 3.697}, "sites": [["Hf", "3f", 0.3945, 0, 0], ["Ir", "1a", 0, 0, 0], ["Ir", "2d", "1/3", "2/3", 0.5], ["Sn", "3g", 0.7326, 0, 0.5]], "relaxed_in": "r²SCAN", "starting_structure": "a calculated one from the Materials Project"}, "ground_state": {"method": "r²SCAN", "program": "dft", "energy_above_hull_meV_per_atom": 43, "magnetic_order": "none"}, "notes_on_the_results": {"notes": ["By Löwdin's projections in the DFT code, Ir1's d orbitals hold 8.11 electrons, and dxy + dx²−y² − (dxz + dyz)/2 − dz² is −0.05, with z along the axis of Vzz; Ir2's d orbitals hold 8.11 electrons, and dxy + dx²−y² − (dxz + dyz)/2 − dz² is 0.00, with z along the axis of Vzz. These counts move charge from anions to cations, so they compare only between sites with like neighbours, and to about 0.03 electron. A positive imbalance makes Vzz more positive, but uneven p orbitals, which aren't counted, often outweigh it.", "The gradient at Ir1 and Ir2 is less sure than the known error says.", "At Hf and Sn, a coarser mesh of k-points may change the gradient by up to a quarter, or by 0.04 × 10²¹ V/m² where it is small.", "The remaining notes are on the crystal's structure and ground state.", "The crystal lies 43 meV per atom above another structure of this formula, one from OQMD in space group F-43m."]}, "run_times": {"this_property": ["r²SCAN single point with electric field gradients (9 atoms, 2,662 k-points): 94 s on 4 vCPUs (Intel Xeon).", "r²SCAN single point with electric field gradients on a coarser k-mesh as a check (9 atoms, 1,377 k-points): 92 s on 4 vCPUs (Intel Xeon).", "r²SCAN single point (9 atoms, 637 k-points): 34 s on 4 vCPUs (AMD EPYC).", "Together these used 15 vCPU-minutes."]}}